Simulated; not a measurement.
{"formula": "Y2NiAl8", "space_group": "P4/mmm", "property": "relaxed structure and formation energy", "method": {"name": "r²SCAN", "program": "dft", "known_error": "On alloys and other crystals with few anions or none in our tests, it missed measured formation enthalpies by 0.05 eV per atom and volumes by 1.5% on average. Its competing phases and elements may have used one too. Put on one zero, their energies agreed within 0.13 meV per atom in nine of ten, but about one magnetic run in fifty ended in another state."}, "notes": ["A learned potential took the relaxation's first steps, and DFT finished it. No distortion of lower symmetry was looked for, except any that an order of spins or orbitals brings, so the crystal may be unstable against one.", "The hull is built from a list of measured and predicted phases of these elements, in the same method. Most of those were relaxed by a learned potential and then loosely by DFT, which in a few left the potential's cell as it was.", "In our tests the cohesive energies of 22 transition metals missed by 0.4 eV per atom on average, and a compound carries its elements' errors in proportion.", "The states at the Fermi level are averaged over about 0.1 eV.", "A label such as Al1 counts that element's sites, in the structure's order.", "The formation energy is relative to hcp Y (ferromagnetic in r²SCAN, unlike the real metal; the moments lower it by about 40 meV per atom), ferromagnetic fcc Ni and fcc Al.", "Our list of phases has no other structure of this formula, so none was compared."], "values": {"formation_energy_eV_per_atom": -0.467, "energy_above_hull_meV_per_atom": 34, "cohesive_energy_eV_per_atom": 4.25, "band_gap_eV": 0.0, "states_at_fermi_level_per_eV_per_atom": 0.26, "unenhanced_sommerfeld_coefficient_mJ_per_K2_per_mol_of_atoms": 0.62, "density_g_per_cm3": 3.82, "volume_Å3_per_atom": 17.87, "magnetic_order": "none", "dimensions_of_bonding": 3, "is_polar": false, "nearest_neighbours_Å": {"Ni–Al": 2.48, "Al–Al": 2.61, "Y–Al": 2.97}, "neighbours": {"Y": "12 Al (4 at 2.97, 4 at 2.98 and 4 at 2.99 Å)", "Ni": "8 Al at 2.48 Å [cube]", "Al1": "8 Al (4 at 2.98 and 4 at 3.03 Å) and 4 Y at 2.99 Å [cuboctahedron]", "Al2": "8 Al (4 at 2.93 and 4 at 3.03 Å) and 4 Y at 2.98 Å [cuboctahedron]", "Al3": "2 Ni at 2.48 Å, 7 Al (1 at 2.61, 2 at 2.93 and 4 at 2.98 Å) and 2 Y at 2.97 Å"}, "shortest_distances_of_other_pairs_Å": {"Y–Ni": 3.4}, "lowest_mixture_of_other_formulas": [{"formula": "YAl3", "space_group": "P6_3/mmc", "share_of_atoms": 0.606, "formation_energy_eV_per_atom": -0.468, "structure_is_from": "the Materials Project"}, {"formula": "YNi3Al9", "space_group": "R32", "share_of_atoms": 0.394, "formation_energy_eV_per_atom": -0.553, "structure_is_by_analogy": true}], "energy_above_that_mixture_meV_per_atom": 34}, "structure": {"cell": {"a": 4.219, "c": 11.044}, "sites": [["Y", "2g", 0, 0, 0.3082], ["Ni", "1a", 0, 0, 0], ["Al", "2e", 0, 0.5, 0.5], ["Al", "2h", 0.5, 0.5, 0.3026], ["Al", "4i", 0, 0.5, 0.1184]], "relaxed_in": "r²SCAN", "before_relaxation": {"source": "a calculated one from the Alexandria database", "space_group": "P4/mmm", "cell": {"a": 4.236, "c": 11.106}, "sites": [["Y", "2g", 0, 0, 0.3082], ["Ni", "1a", 0, 0, 0], ["Al", "2e", 0, 0.5, 0.5], ["Al", "2h", 0.5, 0.5, 0.303], ["Al", "4i", 0, 0.5, 0.1193]]}}, "notes_on_the_results": {"notes": ["The relaxed crystal is itself among the listed phases, one from Alexandria.", "No moments survive from a start with parallel spins."]}, "run_times": {"relaxation_and_ground_state": ["The learned potential PET-OMat, first guess at the structure, which DFT may not use (11 atoms): 7 s on 4 vCPUs (AMD EPYC).", "r²SCAN single point, 4 runs (11 atoms): from 8 s (432 k-points) to 11 s (196 k-points, spin-polarised, light settings) on 4 vCPUs (AMD EPYC), summing to 37 s.", "r²SCAN relaxation, 2 runs (11 atoms): 7 s (432 k-points, 3 steps) and 10 s (196 k-points, 5 steps) on 16 vCPUs (AMD EPYC).", "r²SCAN single point with band energies (11 atoms, 256 k-points, bands at 121 k-points): 8 s on 16 vCPUs (AMD EPYC).", "Together these used 9.6 vCPU-minutes."]}}